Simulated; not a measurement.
{"formula": "NiSnOS", "space_group": "P-1", "property": "magnetic ground state among collinear orders", "method": {"name": "r²SCAN", "program": "dft", "known_error": "On insulators without a U in our tests, it told rightly whether a magnet has a net moment or is an antiferromagnet in 124 of 135, missed measured ordered moments by 0.4 μB on average, and gave an order to 9 of 22 that really have none. Its competing phases and elements may have used any of our builds. Put on one zero, their energies agreed within 0.13 meV per atom in nine of ten, but about one magnetic run in fifty ended in another state."}, "notes": ["The moments are spins alone, and a site's is that within a sphere whose radius is about 0.4 of its atom's shortest bond.", "The values with spin–orbit coupling rest on a further run, with no atom moved and the spins started along c. All the others leave it out."], "caution": "Some of these results are doubtful; see the notes after them.", "values": {"magnetic_order": "antiferromagnetic", "kind_of_order_is_decided_in_this_method": true, "net_moment_μB_per_formula_unit": 0.0, "site_moments_μB": {"Ni": [1.29, -1.29], "O": [0.09, -0.09]}, "with_spin_orbit": {"sizes_of_spin_moments_μB": {"Ni": 1.29}}, "without_it_on_the_same_k_points": {"sizes_of_spin_moments_μB": {"Ni": 1.29}}, "list_of_orders": [{"order": "the ground state's order (spins opposed in half of the Ni–Ni pairs at 3.40 Å, all at 4.62 Å, all at 4.91 Å, all at 5.93 Å, none at 5.95 Å and all at 6.31 Å)", "energy_meV_per_magnetic_atom": -163}, {"order": "spins opposed in half of the Ni–Ni pairs at 3.40 Å, all at 4.62 Å, all at 4.91 Å, none at 5.93 Å, all at 5.95 Å and none at 6.31 Å", "energy_meV_per_magnetic_atom": -161}, {"order": "spins opposed in half of the Ni–Ni pairs at 3.40 Å, all at 4.62 Å, all at 4.91 Å, none at 5.93 Å, all at 5.95 Å and all at 6.31 Å", "energy_meV_per_magnetic_atom": -160}, {"order": "spins opposed in half of the Ni–Ni pairs at 3.40 Å, all at 4.62 Å, all at 4.91 Å, all at 5.93 Å, none at 5.95 Å and none at 6.31 Å", "energy_meV_per_magnetic_atom": -159}, {"order": "parallel spins", "energy_meV_per_magnetic_atom": 0}]}, "structure": {"cell": {"a": 4.623, "b": 4.908, "c": 6.314, "alpha": 69.44, "beta": 89.71, "gamma": 89.98}, "sites": [["Ni", "2i", 0.2494, 0.2666, 0.4625], ["Sn", "2i", 0.2879, 0.7869, 0.906], ["O", "2i", 0.2678, 0.3668, 0.1297], ["S", "2i", 0.2471, 0.7318, 0.504]], "relaxed_in": "r²SCAN", "starting_structure": "a calculated one from the Open Quantum Materials Database"}, "ground_state": {"method": "r²SCAN", "program": "dft", "energy_above_hull_meV_per_atom": 247}, "notes_on_the_results": {"notes": ["By their coarse meshes of k-points, the list's energies can be several meV off. The list's structure is the one to which the ground state's order relaxed, which favours that order. Once they have relaxed too, others can lie far closer to it.", "The crystal's relaxation began in space group P4/nmm with 8 atoms in the primitive cell, and didn't keep that symmetry.", "Spins are opposed in half of the Ni–Ni pairs at 3.40 Å and in all at 4.62 Å. The spins form alternating (−1 1 1) layers, 3.2 Å apart. In the usual tetragonal axes of the undistorted crystal, they are (110) layers. The pairs that S bridges at over 140° are Ni–S–Ni at 4.62 Å (169°) and 4.91 Å (169°), all opposed.", "This is the lowest state found from 29 collinear starts. The list's distances and energies, per Ni, are from rougher runs with fewer k-points, on one structure close to the final one. With the two compared states relaxed and with the full k-points, this state lies 107 meV per Ni below parallel spins. The list leaves out further states. In the list, the state at 0 is a metal.", "Parallel spins end 1038 meV per Ni lower from a later start than from their first one, which may come from another structure, other moments or another filling of the orbitals.", "Without a U, the gap in r²SCAN of a compound with moments on an open d shell can be several times too narrow."]}}